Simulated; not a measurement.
{"formula": "CaLuCuTe3", "space_group": "P2_1/m", "property": "Bader charges", "method": {"name": "r²SCAN+rVV10, with Bader's analysis of the density", "program": "our DFT code", "known_error": "In our tests on over 100 crystals, our DFT code's and VASP's mean charges of an element differed by 0.01 e in the median, and by about 0.3 e at most, in perchlorates, where our DFT code's match a calculation with all the electrons."}, "notes": ["Sites are numbered by element in the order of the structure's list, and are given only where an element's atoms differ by 0.05 e or more.", "A Bader charge is not an oxidation state: in a salt it's usually smaller, and in an alloy it also counts how the atoms share the space.", "Our own script averages the atoms' charges, and gives any maximum of the density on a bond between two like atoms of a non-metal or metalloid to those atoms.", "The values leave out spin–orbit coupling.", "The remaining notes are on the crystal's structure and ground state.", "r²SCAN+rVV10 puts Cu's and Ag's filled d levels too high, so such a compound's gap is typically 0.6 to 1.1 eV too narrow, and can close.", "With spin–orbit coupling a gap in r²SCAN+rVV10 is usually too narrow, so it needn't be nearer the real one than the gap without."], "structure": {"cell": {"a": 8.414, "b": 4.185, "c": 9.838, "beta": 102.91}, "sites": [["Ca", "2e", 0.198, 0.25, 0.275], ["Lu", "2e", 0.6774, 0.25, 0.167], ["Cu", "2e", 0.0719, 0.25, 0.5781], ["Te", "2e", 0.0783, 0.25, 0.8505], ["Te", "2e", 0.5819, 0.25, 0.8473], ["Te", "2e", 0.751, 0.25, 0.4755]], "relaxed_in": "r²SCAN+rVV10", "starting_structure": "a calculated one from the Open Quantum Materials Database"}, "values": {"mean_charges_e": {"Ca": 1.48, "Lu": 1.8, "Cu": 0.13, "Te": -1.13}, "charges_of_unlike_sites_e": {"Te1": -1.16, "Te2": -1.31, "Te3": -0.93}, "mean_basin_volumes_Å3": {"Ca": 15.0, "Lu": 15.4, "Cu": 15.1, "Te": 41.1}}, "ground_state": {"method": "r²SCAN+rVV10", "program": "our DFT code", "energy_above_hull_meV_per_atom": 14, "magnetic_order": "none"}, "run_times": {"this_property": ["Our DFT code, r²SCAN+rVV10 single point with Bader charges (12 atoms, 120 k-points): 18 s on 16 vCPUs (Intel Xeon)."]}}